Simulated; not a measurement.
{"formula": "DyNiGa", "space_group": "Pnma", "property": "plasma frequency and Fermi velocity", "method": {"name": "r²SCAN", "program": "Our DFT code and BoltzTraP2 26.3.1", "known_error": "In our tests on 28 metals, its plasma frequencies missed the measured ones by 13% in the median and were mostly too high, most of all in the magnets Fe and FeSn, at 1.7 and 2.6 times the measured."}, "notes": ["BoltzTraP2 interpolated the bands from 440 irreducible k-points. The sums over the Fermi surface are at 300 K, without spin–orbit coupling. The plasma frequency is Drude's, unscreened. All electrons are taken to have one mean free path λ, which isn't calculated. Correlations that make electrons heavier are left out.", "The remaining notes are on the crystal's structure and ground state.", "Dy is calculated as trivalent, with its 4f electrons held in the core, so their moment and levels are left out. Its PAW file is pslibrary's, regenerated with an added f projector that was set by agreement with VASP."], "caution": "The crystal's structure or ground state is in some doubt; see the notes after the results.", "values": {"plasma_frequency_eV": 3.43, "rms_fermi_velocity_1e5_m_per_s": 3.73, "resistivity_times_mean_free_path_1e-16_ohm_m2": 16.6, "lowest_plasma_frequency_eV": 2.77, "highest_plasma_frequency_eV": 3.94, "resistivity_times_mean_free_path_along_best_axis_1e-16_ohm_m2": 13.0, "resistivity_times_mean_free_path_along_worst_axis_1e-16_ohm_m2": 24.0}, "structure": {"cell": {"a": 6.834, "b": 4.275, "c": 7.219}, "sites": [["Dy", "4c", 0.0193, 0.25, 0.1963], ["Ni", "4c", 0.2938, 0.25, 0.9075], ["Ga", "4c", 0.1771, 0.25, 0.5798]], "relaxed_in": "r²SCAN", "starting_structure": "a calculated one from the Materials Project"}, "ground_state": {"method": "r²SCAN", "program": "our DFT code", "energy_above_hull_meV_per_atom": 0, "magnetic_order_without_4f_moments": "none"}, "notes_on_the_results": {"notes": ["The plasma frequency is 3.94 eV along b, 3.49 along a and 2.77 along c, with a root mean square of 3.43. On their own k-mesh, these sums have 0.57 states per eV and atom at the Fermi level.", "The resistivity times λ is 13.0 × 10⁻¹⁶ Ω m² along b, 16.2 along a and 24.0 along c, with a harmonic mean of 16.6.", "The remaining notes are on the crystal's structure and ground state.", "Learned potentials relaxed some other structures of this formula and put them higher, and DFT didn't calculate them, so one may still be lower."]}, "run_times": {"this_property": ["Our DFT code, r²SCAN single point with band energies, 5 runs (12 atoms, 224 k-points): from 9 s (bands at 72 k-points) to 25 s (bands at 440 k-points) on 16 vCPUs (AMD EPYC), summing to 97 s.", "BoltzTraP2, band interpolation and Boltzmann transport, 3 runs (12 atoms): from 4 s (9 bands, 72 irreducible k-points) to 4 s (10 bands, 440 irreducible k-points) on 4 vCPUs (AMD EPYC), summing to 12 s.", "Together these used 27 vCPU-minutes."]}}